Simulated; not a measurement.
{"formula": "CsK2Np2O7", "space_group": "P2_1/m", "property": "relaxed structure and formation energy", "method": {"name": "r²SCAN", "program": "dft", "known_error": "On compounds of Pa to Cm in our tests, with or without rVV10, it missed over 50 measured formation enthalpies by 0.07 to 0.08 eV per atom and 147 volumes by 2.2% on average."}, "notes": ["A learned potential took the relaxation's first steps, and DFT finished it. No distortion of lower symmetry was looked for, except any that an order of spins or orbitals brings, so the crystal may be unstable against one.", "In our tests the cohesive energies of Th to Cm missed by up to 1 eV per atom.", "A label such as K1 counts that element's sites, in the structure's order.", "The formation energy is relative to bcc Cs, bcc K, α-Np and O₂ molecules.", "A partly filled 5f shell has several states in r²SCAN, and a calculation can end in one that is up to 0.1 eV per atom above the lowest, with another gap and another ranking of the magnetic orders. An order of the 5f electrons can distort a crystal far more here than it really does: in our tests it strained a cubic one by 3.5%.", "The moments on neptunium are the spins alone, without the orbital moment, which opposes the spin and is usually as large or larger. The real moments on neptunium, and their order, may be quite different, or they may vanish.", "Neptunium has no stable isotope, so this crystal is radioactive.", "r²SCAN can choose the wrong magnetic order, or give one to a crystal that really has none."], "values": {"formation_energy_eV_per_atom": -2.779, "cohesive_energy_eV_per_atom": 5.36, "band_gap_eV": 1.1, "gap_is_direct": false, "least_direct_gap_eV": 1.22, "density_g_per_cm3": 6.31, "volume_Å3_per_atom": 17.49, "magnetic_order": "antiferromagnetic", "kind_of_order_is_decided_in_this_method": true, "net_moment_μB_per_formula_unit": 0.0, "dimensions_of_bonding": 3, "is_polar": false, "nearest_neighbours_Å": {"Np–O": 1.89, "K–O": 2.63, "Cs–O": 3.08}, "neighbours": {"Cs": "12 O at 3.08 to 3.14 Å [CsO₁₂ cuboctahedron]", "K1 and K2": "9 O at 2.63 to 3.11 Å", "Np1": "6 O (1 at 1.95, 4 at 2.06 and 1 at 2.49 Å) [NpO₆ octahedron, uneven bonds]", "Np2": "6 O (1 at 1.89, 1 at 1.98 and 4 at 2.30 Å, the nearest two 180° apart) [NpO₆ octahedron, uneven bonds]", "O1": "1 Np at 1.95 Å and 5 K (1 at 2.63 and 4 at 3.08 Å)", "O2": "2 Np at 1.98 and 2.49 Å (179° apart) and 4 Cs (1 at 3.08, 2 at 3.09 and 1 at 3.10 Å)", "O3": "1 Np at 1.89 Å and 5 K at 2.75 to 3.11 Å", "O4 and O5": "2 Np at 2.06 to 2.30 Å (179° apart), 2 K at 2.92 to 2.94 Å and 2 Cs at 3.12 to 3.14 Å"}, "shortest_distances_of_other_pairs_Å": {"K–Np": 3.64, "Cs–Np": 3.77}}, "structure": {"cell": {"a": 6.159, "b": 6.167, "c": 11.462, "beta": 105.37}, "sites": [["Cs", "2e", 0.2498, 0.25, 0.0001], ["K", "2e", 0.0592, 0.25, 0.6193], ["K", "2e", 0.4389, 0.25, 0.3803], ["Np", "2e", 0.6467, 0.25, 0.7949], ["Np", "2e", 0.8502, 0.25, 0.1991], ["O", "2e", 0.558, 0.25, 0.6181], ["O", "2e", 0.7584, 0.25, 0.0202], ["O", "2e", 0.9385, 0.25, 0.3703], ["O", "4f", 0.1159, 0.5142, 0.2037], ["O", "4f", 0.4109, 0.0139, 0.7967]], "relaxed_in": "r²SCAN", "before_relaxation": {"source": "a calculated one from the Alexandria database", "space_group": "I4/mmm", "cell": {"a": 4.355, "c": 22.193}, "sites": [["Cs", "2a", 0, 0, 0], ["K", "4e", 0, 0, 0.1905], ["Np", "4e", 0, 0, 0.4012], ["O", "2b", 0, 0, 0.5], ["O", "4e", 0, 0, 0.3137], ["O", "8g", 0, 0.5, 0.1004]]}}, "notes_on_the_results": {"notes": ["The crystal's structure is within 0.1 Å of space group Cmcm.", "The crystal's relaxation began in space group I4/mmm with 12 atoms in the primitive cell, and didn't keep that symmetry.", "Through its 6 O, each Np shares corners with 5 Np (Np–O–Np 179°). That count leaves out Cs and K.", "No energy above the hull was calculated in this method.", "The band gap is indirect, from the zone-boundary point k = (0.5, 0.5, 0) to Γ. The least direct gap lies at the zone-boundary point k = (0.5, 0.5, 0). r²SCAN puts the filled 5f levels of neptunium too high and the empty ones too low, so the real gap may be much wider than r²SCAN's, as it was by 1.5 to 2 eV in our tests of three dioxides. Here k is in the reciprocal axes of the conventional cell.", "The f electrons can settle in several states here, and a plain start needn't reach the lowest. So after a first relaxation and search of the magnetic orders, the DFT code searched for it, on coarse settings and with no symmetry imposed. The r²SCAN structure and order were then found again, starting from that search's orbitals, which may have less symmetry than the structure that is given. A lower state may still exist, as in a larger cell. Each search of the orbitals was also tried with a negligible U, of 10⁻⁶ eV, which can change where it ends. The crystal isn't compared with competing phases, since their orbitals weren't searched in that way. The ground state wasn't run with spin–orbit coupling, since such a run can't be started from chosen orbitals here."]}, "run_times": {"relaxation_and_ground_state": ["The learned potential PET-OMat, first guess at the structure, which DFT may not use (12 atoms): 10 s on 4 vCPUs (AMD EPYC).", "r²SCAN single point, 51 runs: from 16 s (12 atoms, 100 k-points, light settings) to 19 min (48 atoms, 12 k-points, spin-polarised, light settings) on 4 vCPUs (Intel Xeon), summing to 4.6 h.", "r²SCAN single point, 21 runs (spin-polarised): from 12 s (12 atoms, 64 k-points, light settings) to 2.4 min (24 atoms, 100 k-points, light settings) on 16 vCPUs, summing to 23 min.", "r²SCAN relaxation, 11 runs (spin-polarised): from 37 s (12 atoms, 243 k-points, 8 steps) to 26 min (24 atoms, 96 k-points, 2 steps) on 16 vCPUs, summing to 71 min.", "r²SCAN relaxation (24 atoms, 24 k-points, spin-polarised, 19 steps): 89 min on 4 vCPUs (Intel Xeon).", "r²SCAN search for the lowest filling of the orbitals, 6 runs (24 atoms, 9 k-points, spin-polarised, light settings): 87 s to 6.5 min each on 4 vCPUs (Intel Xeon), summing to 20 min.", "r²SCAN single point with band energies, 2 runs (24 atoms, 96 k-points, spin-polarised): 5.9 min (bands at 107 k-points) and 7.0 min (bands at 61 k-points) on 16 vCPUs (Intel Xeon).", "r²SCAN single point with band energies (24 atoms, 96 k-points, bands at 15 k-points, spin-polarised): 15 min on 4 vCPUs (Intel Xeon).", "Together these used 56 vCPU-hours."]}}